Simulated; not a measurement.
{"formula": "PrZnSbO", "space_group": "P4/nmm", "property": "surface energy and band edges", "of": {"face": "(1 0 1)", "termination": "Pr, with ZnO at 0.46 Å beneath it as cut"}, "method": {"name": "r²SCAN on a slab, with HSE06 for the band edges that are marked so", "program": "our DFT code", "known_error": "In our tests on ten faces, ionisation energies were on average 0.4 eV off in HSE06 and 0.8 in r²SCAN, and up to 1.1 and 1.7 too low (MgO), and seven faces' affinities 0.3 and 0.4 eV off on average, and up to 0.9 and 1.2; the surface energy is untested."}, "notes": ["The band edges are the crystal's own, and leave out the face's states in the gap.", "The cut breaks 9.1 Pr–Sb (3.55 Å), 4.5 Pr–O (2.39 Å) and 4.5 Zn–Sb (2.71 Å) bonds per nm², besides 4.5 Pr–Pr (3.75 Å) and 4.5 Zn–Zn (2.97 Å) contacts, for the two new faces together.", "The band edges leave out the 4f levels of Pr, which may really lie in the gap and set the ionisation energy or the affinity.", "The slab is bare and stoichiometric. A learned potential (PET-OMat) chose its cut and starting positions, from which r²SCAN relaxed it, with its middle held. A reconstruction may have been missed.", "The remaining notes are on the crystal's structure and ground state.", "Pr is calculated as trivalent, with its 4f electrons held in the core, so their moment and levels are left out. Its PAW file is pslibrary's, regenerated with an added f projector that was set by agreement with VASP.", "Pr's filled 4f level can really lie above the anions' bands, and narrow the gap greatly.", "The ground state's band edges weren't searched for again with spin–orbit coupling, so its gap with that may be too wide. The ground state's two gaps alone don't show whether spin–orbit coupling has inverted the bands.", "With spin–orbit coupling a gap in r²SCAN is usually too narrow, unless the bands are inverted, so it needn't be nearer the real one than the gap without.", "The ground state's values with spin–orbit coupling are our DFT code's without it, plus the changes that VASP finds in r²SCAN, since our DFT code can't add it with our PAW files that hold 4f electrons in the core."], "caution": "Some of these results are doubtful; see the notes after them.", "structure": {"origin_choice": 2, "cell": {"a": 4.198, "c": 9.61}, "sites": [["Pr", "2c", 0.25, 0.25, 0.3811], ["Zn", "2a", 0.75, 0.25, 0], ["Sb", "2c", 0.25, 0.25, 0.821], ["O", "2b", 0.75, 0.25, 0.5]], "relaxed_in": "r²SCAN", "starting_structure": "a calculated one from the Materials Project", "slab": {"atoms": 40, "thickness_A": 19.2, "surface_cell": {"a": 4.2, "b": 10.49, "gamma": 90.0}}}, "values": {"surface_energy_J_per_m2": 0.73, "ionisation_energy_eV": 2.88, "electron_affinity_eV": 2.49, "ionisation_energy_hse06_eV": 2.98, "electron_affinity_hse06_eV": 2.24, "gap_at_face_eV": 0.19, "filled_surface_states_above_valence_top_eV": 0.2, "tensile_surface_stress_averaged_over_directions_N_per_m": 0.2, "outer_atoms_move_out_from_slab_middle_A": {"Pr": -0.31}}, "ground_state": {"method": "r²SCAN", "program": "our DFT code", "energy_above_hull_meV_per_atom": 0, "magnetic_order_without_4f_moments": "none"}, "notes_on_the_results": {"notes": ["The values leave out spin–orbit coupling, which takes the crystal's gap from 0.38 to 0.15 eV, and can move both band edges. If it inverts the bands, the real face may have states that cross the gap.", "Another cut of this face gives 0.75 J/m².", "The remaining notes are on the crystal's structure and ground state.", "Without spin–orbit coupling, a narrow gap in r²SCAN of a compound of Sb, Te, Hg or Tl can be too wide as well as too narrow."]}, "run_times": {"this_property": ["The learned potential PET-OMat, first guess at the structure, which DFT may not use (8 atoms): 12 s on 4 vCPUs (AMD EPYC).", "The learned potential PET-OMat, screening and relaxations of candidate slabs, 3 runs (at most 128 atoms): from 29 s (1 face) to 3.1 min (12 faces) on 16 vCPUs, summing to 4.2 min.", "Our DFT code, r²SCAN relaxation in a fixed cell, 9 runs (cell with vacuum): from 25 s (24 atoms, 18 k-points, 5 steps) to 88 s (48 atoms, 49 k-points, 3 steps) on 16 vCPUs, summing to 7.0 min.", "Our DFT code, r²SCAN single point, 10 runs: from 16 s (16 atoms, 700 k-points) to 97 s (48 atoms, 100 k-points, cell with vacuum) on 16 vCPUs, summing to 6.0 min.", "Our DFT code, r²SCAN single point, 9 runs: from 9 s (8 atoms, 196 k-points) to 46 s (32 atoms, 16 k-points, cell with vacuum) on 4 vCPUs (AMD EPYC), summing to 4.4 min.", "Our DFT code, r²SCAN single point with band energies, 3 runs (21 k-points, bands at 21 k-points, cell with vacuum): from 49 s (40 atoms) to 73 s (48 atoms) on 16 vCPUs (AMD EPYC), summing to 3.1 min.", "Our DFT code, r²SCAN single point with band energies (8 atoms, 147 k-points, bands at 1 k-point): 8 s on 4 vCPUs (AMD EPYC).", "Our DFT code, HSE06 single point with band energies, 2 runs (8 atoms, 147 k-points): 64 s (bands at 1 k-point) and 1.7 min (bands at 2 k-points) on 16 vCPUs (AMD EPYC).", "Our DFT code, HSE06 single point, 4 runs (cell with vacuum): from 14 min (24 atoms, 8 k-points) to 37 min (32 atoms, 16 k-points) on 16 vCPUs (AMD EPYC), summing to 96 min.", "Together these used 32 vCPU-hours.", "These runs were for 5 cuts of its faces together."]}}